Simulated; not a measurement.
{"material": "amorphous SiO₂/largely crystalline HfO₂ with an oxide layer of 75% Li and 25% Sr", "family": "dipole layers between amorphous silica and largely crystalline hafnia", "design": {"dopant": "Sr", "codopant": "Li", "share": 75}, "added_cations_1e14_per_cm2": {"Li": 5.44, "Sr": 1.81}, "method": "Learned potentials made this structure. NEP89 quenched the two films, and PET-MAD relaxed them, and then, with every mass set to 25 u, melted the middle of the stack at 5000 K, held it at 3200 K for 4.5 ps, cooled it to 1400 K in 9 ps and then to 100 K, and relaxed it. r²SCAN at 500 eV (PAW, Γ point, dipole correction) then relaxed it for up to 12 steps, towards 0.12 eV/Å. Atoms tagged 0 stayed where the potentials put them, and those tagged 2 moved as one body. The undoped stacks' and crystalline oxides' values were calculated beforehand in the DFT code, with the same PAW files. A threshold shift is the vacuum step of a blank, which is the same stack with a layer of HfO₂, less this stack's.", "check_against_measurements": "This method missed its check: for six elements, differences between mean shifts were 0.32 V off, where 0.25 was allowed and predicting no change gives 0.44. That supports a large change's direction, and not its size. The other quantities are unchecked. No measured shift was compared for Li. Measured with Sr alone, in other stacks: the most negative of five caps of unknown dose (Kirsch et al., Applied Physics Letters, 2008), whose shifts were 0.25 to 0.6 V in size (Sivasubramani et al., VLSI Symposium 2007).", "limits": "There is no silicon channel, gate metal or fixed charge, and the layer was put at the interface by hand. The potentials have no explicit long-range electrostatics. PET-MAD's energies favour large dipoles more than r²SCAN's do, so it probably exaggerates differences between layers. The slab's free faces can set its gap. The melt's height is fixed by an assumed volume for each oxide, which the added thickness mostly repeats.", "note": "This is one small glass. Its step scatters from glass to glass by 0.6 to 1.2 V, depending on the layer, so only the mean of many is a prediction. A state's shares are as the DFT code divides it among the atoms, and another division would give other shares.", "zero_of_the_shifts": "The blank only adds HfO₂ to HfO₂, which should shift nothing, yet its vacuum step lies 0.26 ± 0.05 V from that of the stack with no layer, for an unknown cause. So the zero of these shifts is unsure by about that much, and those from the blank were mostly more negative than the measured ones.", "threshold_shift_of_all_cells_V": {"mean": -1.035, "standard_error": 0.076, "cells": 128, "mean_from_the_stack_with_no_layer": -0.77}, "r2SCAN": {"vacuum_step_hafnia_less_silica_eV": -1.388, "slab_gap_eV": 3.906, "highest_filled_state_shares": {"O": 0.93, "Si": 0.02, "Hf": 0.01, "Sr": 0.02, "Li": 0.01}, "lowest_empty_state_shares": {"O": 0.39, "Si": 0.0, "Hf": 0.6, "Sr": 0.0, "Li": 0.0}, "threshold_shift_V": 0.093, "largest_force_left_eV_per_angstrom": 0.091, "dopants": {"Li": {"effective_coordination_number": 3.05, "oxygen_bond_angstrom": 1.96, "share_of_its_oxygens_on_Si": 0.78, "share_of_its_oxygens_on_Hf": 0.39}, "Sr": {"effective_coordination_number": 4.68, "oxygen_bond_angstrom": 2.526, "share_of_its_oxygens_on_Si": 0.8, "share_of_its_oxygens_on_Hf": 0.3}}, "Si_O_Si_bridges": 39, "oxygens_on_one_Si": 20, "O_O_bonds": 0}, "structure_from_the_learned_potentials": {"cell_angstrom": [10.5, 10.5, 28.0], "elements": "O O Si O O O O Si O O O Si O O O Si O Si Si O O O O O O O Si O Si Si O O O Si O O Si O Si O Si O O O O Si O O Si O Si O O O O Si O O Si O O Si Si O O Si Si O Si Si O O O O Hf O O O O O O O O O Hf Hf O Hf Hf O O Hf O Hf O O O Hf O Hf Hf O O O O O O Hf Hf O O O Hf Hf O O Hf O Hf O O Hf O O O Hf O O O O Hf Hf O Hf O O O Hf O O O O Hf Hf O Sr Sr Li Li O O Li O Li Li O Li", "tags": "1000100110000110010010110010011010101111100110011111001110000100111100112212111222122212111221121121212122212211121212112222122111122211211121211111111111111", "positions_angstrom": [[6.429, 9.329, 9.885], [10.329, 9.98, 5.538], [3.38, 1.358, 6.241], [6.757, 5.049, 8.435], [1.282, 4.572, 17.063], [6.169, 8.656, 5.738], [4.841, 9.188, 7.92], [6.834, 8.693, 17.809], [5.513, 9.062, 16.836], [3.032, 5.545, 5.313], [8.821, 7.913, 5.614], [7.364, 7.682, 6.281], [7.902, 3.769, 6.466], [0.394, 9.18, 10.176], [2.632, 2.479, 10.125], [0.332, 0.782, 6.356], [10.494, 8.426, 7.646], [3.954, 2.134, 9.282], [10.331, 9.633, 8.735], [9.469, 2.91, 8.462], [8.725, 4.282, 10.984], [4.723, 3.605, 9.062], [3.795, 8.746, 10.344], [8.584, 1.481, 10.923], [10.488, 4.592, 6.758], [1.016, 7.548, 5.347], [8.997, 2.905, 10.059], [3.54, 8.05, 5.975], [9.413, 3.357, 6.901], [7.761, 1.596, 12.345], [7.212, 2.792, 9.562], [0.295, 0.471, 7.96], [0.129, 2.701, 10.647], [10.304, 8.426, 6.016], [3.167, 3.234, 15.206], [1.853, 0.997, 5.92], [10.16, 1.749, 14.54], [6.179, 4.886, 10.949], [5.395, 8.562, 15.234], [4.415, 1.742, 13.57], [1.484, 3.596, 10.532], [9.912, 2.078, 6.034], [6.963, 6.157, 5.977], [7.039, 3.012, 12.516], [1.183, 4.74, 9.326], [3.625, 4.202, 6.079], [1.872, 6.428, 7.478], [6.815, 8.948, 14.564], [7.746, 8.626, 9.259], [5.393, 6.934, 15.309], [6.205, 4.053, 9.55], [4.82, 0.8, 9.81], [3.558, 1.579, 7.848], [3.666, 2.724, 5.389], [1.94, 4.419, 11.806], [4.818, 9.599, 9.521], [1.24, 9.863, 16.95], [4.324, 0.111, 5.774], [2.386, 6.914, 5.994], [5.187, 4.408, 6.446], [7.48, 7.823, 7.88], [9.897, 8.346, 11.268], [4.714, 9.126, 6.319], [2.556, 3.998, 7.302], [8.609, 7.804, 10.367], [7.42, 4.504, 11.946], [4.584, 3.109, 14.346], [9.75, 0.397, 15.401], [6.7, 4.818, 6.823], [1.29, 4.928, 7.714], [9.936, 3.162, 15.254], [8.709, 9.904, 8.898], [6.4, 5.702, 22.623], [1.15, 8.456, 20.862], [2.961, 3.26, 17.285], [1.142, 5.728, 20.671], [1.298, 2.018, 16.932], [0.997, 1.654, 13.661], [7.417, 5.044, 16.641], [4.654, 8.458, 20.851], [4.653, 0.482, 20.666], [6.401, 0.452, 22.618], [7.928, 9.985, 17.148], [2.898, 5.703, 22.617], [9.903, 9.576, 21.16], [8.149, 1.738, 22.255], [4.637, 4.555, 17.129], [8.149, 6.987, 22.253], [1.241, 0.63, 18.529], [2.964, 1.828, 18.828], [2.923, 4.535, 19.063], [4.65, 1.74, 22.249], [4.649, 3.206, 20.86], [4.606, 0.581, 18.583], [6.426, 4.546, 19.015], [9.9, 8.14, 22.687], [4.6, 1.811, 16.967], [8.251, 0.882, 18.598], [6.398, 8.143, 22.674], [4.575, 5.917, 18.587], [4.65, 6.992, 22.244], [6.016, 3.234, 15.264], [6.398, 2.893, 22.684], [8.189, 2.5, 17.278], [1.146, 3.203, 20.86], [9.897, 5.698, 22.623], [8.156, 8.452, 20.862], [8.485, 9.811, 14.071], [9.896, 4.322, 21.153], [9.897, 2.891, 22.68], [8.233, 7.731, 17.652], [9.744, 4.831, 18.736], [7.921, 5.864, 18.402], [2.897, 4.324, 21.153], [9.902, 9.893, 18.945], [2.904, 8.142, 22.674], [9.885, 8.965, 16.877], [9.904, 0.45, 22.632], [10.15, 3.259, 17.239], [2.983, 6.974, 18.224], [2.898, 2.892, 22.68], [2.903, 9.575, 21.149], [8.156, 0.477, 20.675], [4.651, 5.727, 20.667], [0.338, 7.382, 17.648], [1.148, 1.739, 22.252], [2.905, 0.451, 22.616], [4.19, 9.303, 14.521], [4.824, 4.585, 13.663], [6.415, 9.701, 19.069], [6.272, 3.173, 17.315], [6.4, 4.324, 21.154], [8.147, 3.199, 20.86], [1.147, 6.989, 22.251], [10.072, 1.909, 18.781], [8.98, 1.491, 13.416], [8.148, 5.727, 20.671], [1.259, 5.927, 18.515], [6.341, 1.735, 18.818], [2.98, 9.811, 19.004], [1.146, 0.48, 20.671], [9.5, 8.302, 15.001], [6.407, 9.575, 21.149], [6.324, 5.294, 14.789], [9.41, 9.432, 12.353], [2.42, 6.788, 11.005], [2.711, 0.605, 15.019], [7.06, 0.852, 9.76], [9.923, 6.955, 13.688], [6.961, 0.284, 12.699], [0.247, 7.207, 11.966], [5.194, 0.092, 13.253], [7.593, 5.49, 13.219], [2.34, 8.566, 17.707], [0.078, 1.21, 11.901], [6.158, 7.18, 18.488], [1.961, 3.416, 13.484]]}, "structure_after_r2SCAN": {"cell_angstrom": [10.5, 10.5, 28.0], "elements": "O O Si O O O O Si O O O Si O O O Si O Si Si O O O O O O O Si O Si Si O O O Si O O Si O Si O Si O O O O Si O O Si O Si O O O O Si O O Si O O Si Si O O Si Si O Si Si O O O O Hf O O O O O O O O O Hf Hf O Hf Hf O O Hf O Hf O O O Hf O Hf Hf O O O O O O Hf Hf O O O Hf Hf O O Hf O Hf O O Hf O O O Hf O O O O Hf Hf O Hf O O O Hf O O O O Hf Hf O Sr Sr Li Li O O Li O Li Li O Li", "tags": "1000100110000110010010110010011010101111100110011111001110000100111100112212111222122212111221121121212122212211121212112222122111122211211121211111111111111", "positions_angstrom": [[6.437, 9.328, 9.883], [10.329, 9.98, 5.538], [3.38, 1.358, 6.241], [6.757, 5.049, 8.435], [1.595, 4.364, 17.013], [6.169, 8.656, 5.738], [4.841, 9.188, 7.92], [7.131, 8.508, 17.715], [5.764, 8.963, 16.821], [3.032, 5.545, 5.313], [8.821, 7.913, 5.614], [7.364, 7.682, 6.281], [7.902, 3.769, 6.466], [0.416, 9.197, 10.165], [2.638, 2.455, 10.123], [0.332, 0.782, 6.356], [10.494, 8.426, 7.646], [3.962, 2.129, 9.28], [10.331, 9.633, 8.735], [9.469, 2.91, 8.462], [8.745, 4.227, 10.98], [4.723, 3.605, 9.062], [3.806, 8.743, 10.344], [8.594, 1.412, 10.887], [10.488, 4.592, 6.758], [1.016, 7.548, 5.347], [9.004, 2.859, 10.052], [3.54, 8.05, 5.975], [9.413, 3.357, 6.901], [7.865, 1.508, 12.36], [7.22, 2.763, 9.537], [0.295, 0.471, 7.96], [0.141, 2.657, 10.628], [10.304, 8.426, 6.016], [3.399, 2.986, 15.171], [1.853, 0.997, 5.92], [10.371, 1.703, 14.425], [6.205, 4.822, 10.961], [5.622, 8.426, 15.222], [4.581, 1.58, 13.443], [1.484, 3.567, 10.524], [9.912, 2.078, 6.034], [6.963, 6.157, 5.977], [7.088, 2.905, 12.487], [1.186, 4.721, 9.321], [3.625, 4.202, 6.079], [1.872, 6.428, 7.478], [7.081, 8.689, 14.579], [7.756, 8.628, 9.256], [5.497, 6.805, 15.364], [6.22, 4.027, 9.541], [4.835, 0.795, 9.797], [3.558, 1.579, 7.848], [3.666, 2.724, 5.389], [1.963, 4.4, 11.783], [4.826, 9.597, 9.517], [1.539, 9.656, 16.859], [4.324, 0.111, 5.774], [2.386, 6.914, 5.994], [5.187, 4.408, 6.446], [7.48, 7.823, 7.88], [9.946, 8.333, 11.248], [4.714, 9.126, 6.319], [2.556, 3.998, 7.302], [8.633, 7.821, 10.367], [7.444, 4.414, 11.951], [4.796, 2.904, 14.278], [10.03, 0.363, 15.318], [6.7, 4.818, 6.823], [1.29, 4.928, 7.714], [10.236, 3.101, 15.193], [8.71, 9.904, 8.88], [6.713, 5.499, 22.534], [1.463, 8.253, 20.773], [3.258, 3.047, 17.221], [1.454, 5.525, 20.582], [1.588, 1.82, 16.875], [1.179, 1.593, 13.503], [7.674, 4.862, 16.562], [4.966, 8.254, 20.761], [4.965, 0.279, 20.576], [6.713, 0.248, 22.529], [8.223, 9.796, 17.017], [3.21, 5.5, 22.527], [10.215, 9.372, 21.07], [8.461, 1.536, 22.166], [4.943, 4.384, 17.002], [8.462, 6.784, 22.163], [1.546, 0.426, 18.444], [3.273, 1.606, 18.748], [3.256, 4.332, 18.977], [4.963, 1.537, 22.16], [4.961, 3.003, 20.771], [4.918, 0.348, 18.474], [6.717, 4.355, 18.924], [10.212, 7.937, 22.598], [4.91, 1.619, 16.906], [8.54, 0.677, 18.508], [6.71, 7.94, 22.585], [4.878, 5.719, 18.489], [4.962, 6.789, 22.155], [6.242, 3.022, 15.171], [6.71, 2.69, 22.594], [8.48, 2.29, 17.177], [1.458, 3.0, 20.77], [10.21, 5.495, 22.534], [8.468, 8.249, 20.773], [8.671, 9.747, 14.126], [10.208, 4.119, 21.063], [10.209, 2.688, 22.591], [8.522, 7.541, 17.577], [10.033, 4.617, 18.652], [8.215, 5.669, 18.309], [3.209, 4.121, 21.063], [10.198, 9.679, 18.847], [3.216, 7.939, 22.584], [10.199, 8.746, 16.829], [10.216, 0.247, 22.542], [10.444, 3.062, 17.175], [3.277, 6.773, 18.149], [3.21, 2.689, 22.59], [3.216, 9.372, 21.059], [8.468, 0.274, 20.585], [4.964, 5.524, 20.578], [0.614, 7.142, 17.553], [1.461, 1.536, 22.162], [3.217, 0.248, 22.527], [4.451, 9.211, 14.5], [4.952, 4.427, 13.676], [6.786, 9.511, 18.991], [6.571, 2.96, 17.221], [6.712, 4.121, 21.065], [8.459, 2.996, 20.77], [1.459, 6.786, 22.162], [10.356, 1.694, 18.708], [9.138, 1.497, 13.367], [8.46, 5.524, 20.581], [1.574, 5.724, 18.435], [6.641, 1.531, 18.735], [3.282, 9.597, 18.916], [1.458, 0.278, 20.581], [9.791, 8.23, 14.934], [6.719, 9.372, 21.06], [6.414, 5.154, 14.818], [9.53, 9.406, 12.37], [2.453, 6.735, 10.892], [2.824, 0.438, 14.876], [7.05, 0.85, 9.704], [10.12, 6.888, 13.633], [7.129, 0.188, 12.828], [0.308, 7.166, 11.881], [5.341, -0.074, 13.2], [7.634, 5.379, 13.234], [2.69, 8.374, 17.583], [0.185, 1.123, 11.815], [6.444, 7.0, 18.383], [2.148, 3.343, 13.401]]}, "run_times": ["melt and quench of 2 cells with the learned potential PET-MAD, 64 runs (157 atoms): 3,216 to 5,076 s each on 4 vCPUs (AMD EPYC).", "r²SCAN relaxation, 128 runs (157 atoms): 80 to 782 s each on 16 vCPUs (AMD EPYC, Intel Xeon).", "HSE06 single point, 4 runs (157 atoms): 375 to 654 s each on 16 vCPUs (AMD EPYC)."]}